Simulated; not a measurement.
{"formula": "TiTaCo", "space_group": "Fmmm", "property": "electric field gradients and quadrupole couplings", "method": {"name": "r²SCAN", "program": "dft", "known_error": "In our tests on 74 crystals, none a known magnet or with a U, 83 quadrupole couplings lay typically 10% from the measured ones, but small ones can be far off, and in four salts with nearly degenerate d orbitals Fe's Mössbauer splittings were mostly 1.6 to 3 times too large."}, "notes": ["The gradients are for atoms at rest. Vzz is the tensor's principal value of largest size. A coupling is the size of eQVzz/h, for the isotope's tabulated quadrupole moment Q (Stone, IAEA, INDC(NDS)-0833, 2021).", "Spin–orbit coupling is left out, which can move the gradients at and beside Ta. In our tests it moved some heavy elements' by next to nothing, and Bi's in Bi₂Se₃ by over half.", "The gradients are those of the magnetic state, whose order, uneven filling of the orbitals or slight distortion can give a site a gradient or an asymmetry that the structure's symmetry forbids. Where it makes a site's atoms differ, the largest is given. An NQR line leaves out the hyperfine field of that order, which would split it.", "The remaining notes are on the crystal's structure and ground state.", "r²SCAN puts the magnetic metals Cr, Fe and Co too low in energy beside many of their compounds, so one that has been made can seem unstable, most of all where that element is among its competing phases."], "caution": "Some of these results are doubtful; see the notes after them.", "values": {"sites": {"Ti": {"Vzz_1e21_V_per_m2": 3.08, "asymmetry": 0.83, "isotope": "49Ti", "quadrupole_coupling_size_MHz": 18.4, "highest_NQR_line_MHz": 3.65}, "Ta": {"Vzz_1e21_V_per_m2": 19.9, "asymmetry": 0.26, "isotope": "181Ta", "quadrupole_coupling_size_MHz": 1528, "highest_NQR_line_MHz": 325}, "Co": {"Vzz_1e21_V_per_m2": 2.39, "asymmetry": 0.63, "Vzz_axis": "along b", "isotope": "59Co", "quadrupole_coupling_size_MHz": 24.3, "highest_NQR_line_MHz": 4.99}}}, "structure": {"cell": {"a": 5.038, "b": 8.389, "c": 8.493}, "sites": [["Ti", "8i", 0, 0, 0.1657], ["Ta", "8h", 0, 0.3366, 0], ["Co", "8f", 0.25, 0.25, 0.25]], "relaxed_in": "r²SCAN", "starting_structure": "a calculated one from the Alexandria database"}, "ground_state": {"method": "r²SCAN", "program": "dft", "energy_above_hull_meV_per_atom": 109, "magnetic_order": "ferromagnetic", "kind_of_order_is_decided_in_this_method": false}, "notes_on_the_results": {"notes": ["By Löwdin's projections, Co's d orbitals hold 7.89 electrons, and dxy + dx²−y² − (dxz + dyz)/2 − dz² is −0.08, with z along the axis of Vzz. These counts move charge from anions to cations, so they compare only between sites with like neighbours, and to about 0.03 electron. A positive imbalance makes Vzz more positive, but uneven p orbitals, which aren't counted, often outweigh it.", "At Ti and Ta, a coarser mesh of k-points may change the gradient by up to a quarter, or by 0.04 × 10²¹ V/m² where it is small.", "Where the asymmetry is near 1, Vzz's sign and axis say little.", "The remaining notes are on the crystal's structure and ground state.", "The magnetic order is undecided, since the lowest states are too close to rank with confidence. DFT often gives a metal weak moments that the real one lacks, so this one's may not be real."]}, "run_times": {"this_property": ["r²SCAN single point with electric field gradients, 2 runs (6 atoms, spin-polarised): 75 s (13×13×13 k-mesh) and 1.7 min (17×17×17 k-mesh) on 16 vCPUs (AMD EPYC).", "r²SCAN single point (6 atoms, 10×10×10 k-mesh, spin-polarised): 2.3 min on 4 vCPUs (AMD EPYC).", "Together these used 56 vCPU-minutes."]}}